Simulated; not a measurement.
{"formula": "C14H12CuN4O4", "space_group": "C2/c", "property": "magnetic ordering temperature, exchange couplings and magnons", "method": {"name": "r²SCAN+rVV10 fit to collinear orders' energies, with a classical Monte Carlo", "program": "The DFT code and UppASD 6.0.2", "known_error": "Our tests had too few crystals with such spins to give its error."}, "notes": ["These values belong to the calculated collinear order, which may well not be the real one, and another order would have others.", "The couplings are from the energies of collinear orders, with the relaxed crystal held. 12 runs were made, in cells of up to 140 atoms. The k-meshes have 8 to 24 points.", "The Curie–Weiss temperature is much rougher than an ordering temperature, and can have the wrong sign where couplings compete.", "With the same couplings, quantum spins S would have mean-field and Curie–Weiss temperatures (S + 1)/S times as large as these classical ones.", "The remaining notes are on the crystal's structure and ground state.", "r²SCAN binds monovalent Cu in oxides too weakly against divalent Cu and the metal, by about 0.1 eV for each Cu atom in our test against measurement. So it makes Cu₂O unstable against CuO and Cu, though the real one is stable.", "Without a U, the gap in r²SCAN+rVV10 of a compound with moments on an open d shell can be several times too narrow.", "r²SCAN+rVV10 can choose the wrong magnetic order, or give one to a crystal that really has none."], "caution": "Some of these results are doubtful; see the notes after them.", "structure": {"cell": {"a": 21.352, "b": 5.137, "c": 13.875, "beta": 116.45}, "sites": [["Cu", "4a", 0, 0, 0], ["C", "8f", 0.0327, 0.4508, 0.1465], ["C", "8f", 0.1121, 0.0627, 0.4565], ["C", "8f", 0.1272, 0.2339, 0.1786], ["C", "8f", 0.146, 0.4358, 0.2498], ["C", "8f", 0.1835, 0.1601, 0.4792], ["C", "8f", 0.2098, 0.3867, 0.5393], ["C", "8f", 0.2241, 0.0252, 0.4402], ["O", "8f", 0.0832, 0.1111, 0.8883], ["O", "8f", 0.0854, 0.1674, 0.5133], ["N", "8f", 0.0563, 0.2456, 0.1141], ["N", "8f", 0.0858, 0.4299, 0.7284], ["H", "8f", 0.0206, 0.5182, 0.3878], ["H", "8f", 0.0822, 0.2782, 0.774], ["H", "8f", 0.1587, 0.0803, 0.1702], ["H", "8f", 0.1779, 0.4913, 0.5689], ["H", "8f", 0.1958, 0.4888, 0.3142], ["H", "8f", 0.2028, 0.1494, 0.8935]], "relaxed_in": "r²SCAN+rVV10", "starting_structure": "a measured one from the Crystallography Open Database"}, "values": {"curie_temperature_K": null}, "ground_state": {"method": "r²SCAN+rVV10", "program": "dft", "energy_above_hull_meV_per_atom": 207, "magnetic_order": "ferromagnetic", "kind_of_order_is_decided_in_this_method": false}, "notes_on_the_results": {"notes": ["The fit is too poor for any of the figures below to be given as a value. Such a misfit comes from couplings of more than two spins, from orbitals that are filled differently in different orders, or from longer couplings than could be fitted.", "They are fitted to E = −Σ J e·e over pairs of unit vectors, so a positive J favours parallel spins. There are 4 couplings, out to 10.1 Å, which take in those of longer bonds. Of the couplings, 3 are too small to tell from none, and taken as none. The fit misses the energies by 0.04 meV per spin, where those energies span 0.14 meV per spin. The spins are Cu 1.0 μB, by the orders' net moments.", "The chief couplings in meV, each with the first atom's number of such neighbours: Cu–Cu −0.04 (2 at 5.14 Å).", "All of one atom's couplings add up to: Cu −0.07 meV.", "Cooled in UppASD, the model ends in a spiral or canted state, 0.07 meV per spin below this order. In that state the Cu–Cu pairs at 5.14 Å that are parallel in this order have a mean cosine of −1.00. The gain is under twice what the fit misses its own energies by, so it doesn't show which state is really lower.", "In a classical Monte Carlo (UppASD) it is disordered even at a twenty-fifth of the 0.27 K of mean field, so no ordering temperature or magnons are given. Its couplings of over a twentieth of the strongest join the spins only into chains. The Curie–Weiss temperature is −0.27 K for these classical spins.", "The remaining notes are on the crystal's structure and ground state.", "The magnetic order is undecided, since the lowest states are too close to rank with confidence."]}, "run_times": {"this_property": ["r²SCAN+rVV10 single point, 12 runs (spin-polarised): from 17 s (70 atoms, 24 k-points) to 41 s (140 atoms, 15 k-points) on 16 vCPUs (AMD EPYC), summing to 6.5 min.", "UppASD, classical Heisenberg Monte Carlo temperature scan with the model's ground state (2 spins and 2 couplings per cell, supercells of some thousands of spins): 12 s on 16 vCPUs (AMD EPYC).", "Together these used 1.8 vCPU-hours."]}}